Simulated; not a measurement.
{"fragment": "SiHI2", "formula": "SiHI2", "covered_by": "N(CH3)2*, 5 in the cell, or 4.0 a nm²", "face": "tetragonal WSi₂(112)", "about": "Part of a network of reactions for the thermal atomic layer deposition of WSi2 on itself. The slab was cut from the crystal at rev-vdW-DF2's lattice (a = 3.226, c = 7.858 Å), and is 8.4 Å thick, with its lowest 57% of atoms held and Si outermost. In rev-vdW-DF2 it had the lowest surface energy of 19 endings of 9 low-index faces that aren't polar, each in its smallest cell, at chemical potentials midway between those of the film's equilibria with its two neighbouring solids. In rev-vdW-DF2's tests of this slab with Cl, CO and an adatom, a finer k-mesh than the energies' moved an energy of adsorption by up to 0.005 eV (0.3%), a wider cell (where the site was the same) by 0.04 eV (2.4%), and more held layers by 0.09 eV (5.5%), where the percentages are of those energies' mean size. Its outer atoms shift off their symmetric places, in patterns that lie within 0.02 eV a cell of one another. The film is taken to be this form of the crystal, though it may grow in another, or be amorphous.", "method": "Plane-wave PAW DFT in our DFT code. rev-vdW-DF2 made the structures and vibrations, from starts that learned potentials proposed, and r²SCAN+rVV10, optB88-vdW and RPBE are single points on those structures. optB88-vdW is close kin to rev-vdW-DF2, so their agreement shows little. RPBE has no dispersion, so it binds large fragments too weakly, to the slab and to each other. A star marks what is adsorbed. Energies are electronic, with no zero-point energy unless they say so. PET-MAD ran with D3 dispersion. The slab is W24Si60, with its lowest 48 atoms held, in a cell of 1.24 nm² by 25 Å, with a dipole correction. Its k-mesh is 2×2 shifted for structures and 3×3 for energies, which are extrapolated from a Gaussian smearing of 0.2 eV. Each energy had a search for lower electronic states. rev-vdW-DF2's also tested for a magnet, and the other methods have spin only where it found one. In a bond or a structure the slab's atoms are marked (s) and the layer's (l), and z is from the slab's highest atom under the layer alone. Atoms count as bonded within 1.22 times the sum of their covalent radii plus 0.1 Å, and hollows of different stacking aren't told apart. Wavenumbers are with the slab held still, so by the reduced mass the stretch of a bond to one of its atoms is too low, by up to about half where that atom is much the lighter. The layer is held still too, so the stretch of a heavy atom's bond to one of its light atoms can be several times too low. The layer's copies are spectators, and whatever the equation names is added to them. Every structure has that same count, which stay whole on the slab but are arranged anew, and its energy is taken against the layer alone, as its own search arranged it, which needn't be the lowest way. What is added can squeeze the spectators into the rest of a small cell, which can cost more than on a wide face at this coverage. Only a metal atom that is added, bare or in a complex, may bond to spectators, and not if one of its ligands is their like. Any other bond to one counts as another species, and so as another step. Whether such a layer would form, or last at a process's temperature, isn't tested here.", "the_layer_alone_in_rev-vdW-DF2": {"copies_by_their_bonds": {"N to 1 Si": 5}}, "known_errors": ["Against 9 binding energies of H, O and small molecules on Ru, Rh and Ir, derived from measurements, the mean absolute error was 0.33 eV (29% of the mean size) in rev-vdW-DF2, 0.49 (43%) in r²SCAN+rVV10, 0.33 (29%) in optB88-vdW and 0.29 (25%) in RPBE. In rev-vdW-DF2, all of them were too strong. RPBE's error is mostly that of NH₃ and two alkanes, which it binds too weakly or not at all. In rev-vdW-DF2, 7 differences between them of over 0.2 eV (0.61 on average) were 25% off, and 100% had the right sign. So rev-vdW-DF2 missed our pass mark (0.2 eV and 25%, with differences under 50% off and 85% right in sign). Trends between faces are barely tested. No measured case had a halogen, a precursor or a large ligand, or was on Mo or a compound.", "That check is of clean faces. Among spectators only two values were checked, water's binding among O on Ru and CO's barrier to burning among O on Rh (with 0.44 of a layer, against the measured 0.5), and the mean absolute error was 0.18 eV (20% of the mean size) in rev-vdW-DF2, 0.33 (37%) in r²SCAN+rVV10, 0.18 (21%) in optB88-vdW and 0.27 (30%) in RPBE. These are too few for a pass.", "A lower arrangement may exist. A fragment that is no step's reactant has seldom had such a start.", "Of 161 random states and tops on covered faces, a search twice as long from another seed found one lower by over 0.1 eV for 29 (18%), by 1.12 eV at most, and only a higher one for 25. It found one for 1 of the 2 that had none.", "In 14 random cases with no spin in the narrower cells, VASP's r²SCAN+rVV10 gave the saddles' heights over their two ends within 0.008 eV of this program's on average (1.0% of their mean size), and 0.04 eV at worst."], "search": "The learned potential PET-MAD relaxed 68 starts, and then 32 changes to the lowest. Some were set aside, as it broke up (8 starts); one of the slab's atoms left its site (3 starts); it bonded to a spectator (1 start). Another learned potential relaxed the lowest again. DFT relaxed 5 of the proposed structures.", "reaction": "2 HI(g) + SiH4(g) → SiHI2* + 2.5 H2(g)", "its_energy_eV": {"covered": {"rev-vdW-DF2": -1.64, "r²SCAN+rVV10": -1.8, "optB88-vdW": -1.79, "RPBE": 0.21, "range": "2.01 eV, 148% of their mean size (0.16 eV without RPBE)", "signs": "differ, but only by RPBE's"}, "clean": {"rev-vdW-DF2": -2.7, "r²SCAN+rVV10": -2.84, "optB88-vdW": -2.8, "RPBE": -1.79}}, "rise_from_the_clean_face_eV": {"rev-vdW-DF2": 1.06, "r²SCAN+rVV10": 1.05, "optB88-vdW": 1.01, "RPBE": 2.0, "range": "0.99 eV, 77% of their mean size (0.05 eV without RPBE)", "signs": "agree"}, "in_rev-vdW-DF2": {"bonded": "Si to 1 Si", "bonded_on_the_clean_face": "Si to 1 Si", "bonds_to_the_slab_Å": {"Si2–Si(s)": [2.38]}, "own_bonds_Å": {"I1–Si2": 2.54, "Si2–H3": 1.49, "Si2–I4": 2.49}, "bader_charge_e": -0.24, "bader_charges_e": {"I1": -0.46, "Si2": 1.29, "H3": -0.62, "I4": -0.45}, "work_function_eV": {"the_layer_alone": 3.69, "with_it": 4.26}, "wavenumbers_cm-1": "33 39 57 65 81 100 218 329 347 660 683 2135", "to_the_nearest_spectators_Å": ["I4–H(l) 2.80", "I4–N(l) 3.38", "H3–H(l) 3.44"], "structure_Å": "I1 0.00 0.00 4.44; Si2 0.38 1.11 2.18; H3 1.87 1.11 2.11; I4 -0.30 3.44 2.72; Si(s) -0.24 0.73 -0.08; H(l) 1.35 5.69 2.42; N(l) -3.52 3.61 1.72; H(l) 5.14 1.52 3.11"}, "doubts": ["Some of these results are doubtful; see the notes after them."], "notes_on_the_results": {"doubts": ["In rev-vdW-DF2 2 of 5 starts of SiHI2* on the clean face didn't stay as they were. The lowest of those became SiI2* + H*, 0.41 eV below the given state, which may be short-lived."]}, "run_times": ["a search for a fragment's layers with the learned potential PET-MAD (165 atoms): 5,395 s on 16 vCPUs (AMD EPYC).", "anneals by molecular dynamics, and relaxations with a learned potential, and not DFT (129 atoms): 86 s on one shared H100.", "relaxations with a learned potential, and not DFT, 2 runs (129 to 133 atoms): 1 to 2 s each on one shared H100.", "rev-vdW-DF2 relaxation of a slab in our DFT code, 10 runs (129 to 133 atoms): 115 to 363 s each on 16 vCPUs (AMD EPYC, Intel Xeon).", "rev-vdW-DF2 single point on a slab in our DFT code, with a search for lower electronic states, 3 runs (129 to 133 atoms): 35 to 313 s each on 16 vCPUs (AMD EPYC, Intel Xeon).", "a search for a fragment's poses with the learned potential PET-MAD (88 atoms): 400 s on 16 vCPUs (Intel Xeon).", "a search for a fragment's poses among spectators with the learned potential PET-MAD (133 atoms): 1,094 s on 16 vCPUs (Intel Xeon).", "r²SCAN+rVV10 single point on a slab in our DFT code, with a search for lower electronic states, 2 runs (129 to 133 atoms): 169 to 326 s each on 16 vCPUs (AMD EPYC, Intel Xeon).", "optB88-vdW single point on a slab in our DFT code, with a search for lower electronic states, 2 runs (129 to 133 atoms): 46 to 59 s each on 16 vCPUs (AMD EPYC).", "RPBE single point on a slab in our DFT code, with a search for lower electronic states, 2 runs (129 to 133 atoms): 37 to 60 s each on 16 vCPUs (AMD EPYC).", "rev-vdW-DF2 force constants of an adsorbate by finite differences in our DFT code (133 atoms): 531 s on 16 vCPUs (Intel Xeon)."]}